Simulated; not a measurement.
{"title": "The residual resistivity of Mo2N (fcc metal with ordered N in half of its octahedral holes) with vacancies on sites of Mo, 3.1 for each 100 of all its sites, which is 5% of its Mo sites", "composition, at.%": {"Mo": 65.6, "N": 34.4}, "the perfect crystal": "Mo2N (fcc metal with ordered N in half of its octahedral holes), I4_1/amd (141)", "series": ["The residual resistivity of Mo2N (fcc metal with ordered N in half of its octahedral holes) with vacancies on sites of Mo", "The residual resistivity of Mo2N (fcc metal with ordered N in half of its octahedral holes) with defects, about 3 for each 100 of all the crystal's sites", "The residual resistivity of nitrides with vacancies on sites of the other element, about 3 for each 100 of all the crystal's sites"], "method": "The Kubo–Greenwood formula, summed by our own script on the levels and velocities of plane-wave PAW DFT in VASP 6.6.1, in r²SCAN, PBEsol and LDA, all on structures that PBEsol relaxed at 520 eV on 2×2×2 k-points. Each method has one self-consistent run on each cell, on 8 other inequivalent k-points, at 400 eV, with a Gaussian smearing of 0.1 eV and the PBE PAW datasets N and Mo. The runs have no spin, and no moments were tried. A periodic cell conducts perfectly by itself, so each one's conductivity, as a mean over directions, was summed with an added scattering rate η of 0.1 to 0.5 eV (a Lorentzian's half width), and fitted to 1/(ρ + aη) + cη. The result is the cells' mean ρ, and the extrapolation is our own. The atoms are at rest, so it leaves out phonons, as well as grain boundaries, surfaces, spin–orbit coupling and localisation beyond the cell.", "structures found by": "Three supercells of different shapes each had 128 Mo and 64 N sites. In each, 6 random Mo atoms were taken out. Each cell was shaken and relaxed on the learned potential PET-MAD, and PBEsol then relaxed its atoms and its cell. The disorder is frozen in, and wasn't annealed. We didn't calculate whether the crystal would hold so much, or would hold it in this form, so a real film may instead have other defects, clusters or a second phase.", "our tests": "We compared about 680 of our results with about 3 defects for each 100 sites, in PBEsol, with the dilute limit by another method and program, which they needn't match exactly. In hosts with ample carriers, about 530 defects with no spin gave a median of 0.99 times that limit, with four fifths between 0.78 and 1.22 times, and all between 0.3 and 2.5. Another 70 weak scatterers, whose limit is under 5 µΩ·cm, gave 0.8 to 2.3 times, and 34 that were run with spin 0.2 to 1.9. In semimetals and other hosts with few carriers, 46 gave 0.1 to 3.3 times. That leaves out the cases that we call unresolved and ten whose guests lay in another place, and no larger amount was compared. The functionals share these errors, so their spread is no bound on them.", "lab check": "This method narrowly passed its lab check on crystals. r²SCAN (or PBEsol, for three with moments) was off by a factor of 1.32 on average, where our limit for passing is 1.35, against the measured residual resistivities of 21 crystals with 2 to 26% of vacancies or solutes. It gave 0.6 to 1.3 times the measured value, but 3.5 times for one nitride whose perfect crystal is unstable. It put in the right order all ten pairs that differ only in amount, and whose measured values differ by over 20%. None had interstitials or exchanged atoms, and none was of NiAl, TiN, Ru, Mo, Rh or Ir.", "doubts": ["Some of these results are doubtful; see the notes after them."], "results": {"r²SCAN": {"the residual resistivity, in µΩ·cm": 93.1, "the same from each cell alone, µΩ·cm": [90.5, 96.8, 91.8], "the same from η of 0.2 to 0.6 eV, µΩ·cm": 95.0, "the same for the perfect crystal, which should give zero, µΩ·cm": 6.6, "states at the Fermi level, per eV and atom": 0.5, "the perfect crystal's states there": 0.51}, "PBEsol": {"the residual resistivity, in µΩ·cm": 90.4, "the same from each cell alone, µΩ·cm": [88.4, 93.7, 89.0], "the same from η of 0.2 to 0.6 eV, µΩ·cm": 92.5, "the same for the perfect crystal, which should give zero, µΩ·cm": 7.0, "states at the Fermi level, per eV and atom": 0.54, "the perfect crystal's states there": 0.54}, "LDA": {"the residual resistivity, in µΩ·cm": 90.1, "the same from each cell alone, µΩ·cm": [88.2, 93.4, 88.7], "the same from η of 0.2 to 0.6 eV, µΩ·cm": 92.2, "the same for the perfect crystal, which should give zero, µΩ·cm": 7.0, "states at the Fermi level, per eV and atom": 0.54, "the perfect crystal's states there": 0.54}}, "the methods' range, as % of their mean": 3, "the resistivity over the number of defects for each 100 of all the sites, µΩ·cm": {"r²SCAN": 30, "PBEsol": 29, "LDA": 29}, "each element's rough share of the states at the Fermi level within the atoms' spheres, in r²SCAN, %": {"Mo": 94, "N": 6}, "the relaxed cells, in PBEsol": {"density, g/cm³": 9.3, "the perfect crystal's density, g/cm³": 9.58, "swelling over the perfect crystal with as many sites, % by volume (unsure by 0.5 points or more)": -1.4, "the largest principal strain of any cell against the perfect crystal, at equal volumes, % (unsure by up to 2 points)": 1.7, "rms move of the atoms from their sites, Å": 0.09, "shortest and typical distance from an atom of the first element to the nearest of the second, Å": {"N–N": [2.71, 2.79], "N–Mo": [1.96, 2.08], "Mo–Mo": [2.59, 2.73]}}, "the first cell": {"vectors, Å": [[-6.284, -10.503, -4.009], [10.465, -6.299, -4.002], [2.097, -6.299, 12.017]], "atoms, Å": [["N", 2.08, -14.71, -4.11], ["N", 2.08, -12.52, -1.92], ["N", 2.1, -18.9, 3.95], ["N", 2.11, -16.78, 6.15], ["N", 4.18, -16.79, 0.14], ["N", 4.18, -14.71, 2.03], ["N", 6.25, -14.71, -4.08], ["N", 6.28, -12.59, -1.94], ["N", 6.28, -18.89, 3.94], ["N", 6.27, -16.78, 6.11], ["N", -4.16, -12.53, -0.08], ["N", 6.33, -16.8, -1.92], ["N", -2.06, -10.5, -3.95], ["N", -2.08, -8.42, -1.98], ["N", -2.08, -14.7, 3.94], ["N", -2.11, -12.6, 6.02], ["N", 0.0, -12.55, -0.05], ["N", 0.02, -10.5, 1.84], ["N", 2.09, -10.48, -4.12], ["N", 2.08, -8.4, -1.99], ["N", 2.1, -14.77, 3.86], ["N", 2.1, -12.62, 6.05], ["N", 4.16, -12.57, -0.05], ["N", 4.14, -10.45, 2.1], ["N", 6.26, -10.5, -4.06], ["N", 6.27, -8.39, -1.96], ["N", 6.25, -14.73, 3.86], ["N", 6.28, -12.63, 6.08], ["N", 8.38, -12.61, -0.08], ["N", 8.36, -10.5, 2.08], ["N", -2.1, -10.5, 4.1], ["N", 8.38, -14.71, 1.99], ["N", -0.02, -8.39, -0.05], ["N", 0.01, -6.33, 2.06], ["N", 0.03, -12.62, 7.97], ["N", 0.01, -10.48, 10.08], ["N", 2.09, -10.53, 4.06], ["N", 2.09, -8.42, 5.78], ["N", 4.17, -8.39, -0.08], ["N", 4.16, -6.35, 2.09], ["N", 4.19, -12.64, 7.92], ["N", 2.09, -4.23, -1.9], ["N", 6.26, -10.51, 3.95], ["N", 6.27, -8.41, 6.05], ["N", 8.4, -8.4, -0.04], ["N", 2.07, -16.78, -1.93], ["N", 8.36, -12.6, 7.93], ["N", 6.28, -4.19, -1.91], ["N", 10.46, -10.48, 3.9], ["N", 4.18, -18.88, 2.06], ["N", 0.0, -4.17, -0.07], ["N", 0.01, -2.09, 2.1], ["N", -0.01, -8.39, 7.97], ["N", 10.46, -12.61, 6.09], ["N", 2.09, -6.28, 3.99], ["N", 2.1, -4.2, 6.04], ["N", 4.18, -4.2, -0.03], ["N", -2.09, -12.57, -1.96], ["N", 4.2, -8.39, 7.99], ["N", -2.13, -16.82, 6.1], ["N", 6.27, -6.31, 3.93], ["N", 0.01, -14.72, 2.08], ["N", 2.1, -6.3, 11.91], ["N", 4.19, -14.7, -5.95], ["Mo", 2.07, -14.67, -2.01], ["Mo", 4.17, -14.7, -3.84], ["Mo", 4.18, -14.7, -0.02], ["Mo", 2.12, -14.64, 1.81], ["Mo", 2.09, -18.89, 6.05], ["Mo", 4.19, -18.88, 4.14], ["Mo", 2.1, -12.59, -4.01], ["Mo", -0.02, -12.62, -2.12], ["Mo", 6.22, -16.8, 0.12], ["Mo", 6.38, -16.8, 4.02], ["Mo", 4.18, -16.83, 5.83], ["Mo", 6.32, -14.7, -1.97], ["Mo", -2.08, -8.35, 0.09], ["Mo", -2.02, -8.41, 3.88], ["Mo", 6.26, -14.64, 1.8], ["Mo", 4.2, -12.6, -5.98], ["Mo", -2.08, -12.62, 8.11], ["Mo", 6.28, -12.61, -4.03], ["Mo", 4.17, -12.6, -2.13], ["Mo", -4.15, -12.59, 2.01], ["Mo", -2.06, -12.64, 0.12], ["Mo", -2.05, -12.6, 3.92], ["Mo", 6.25, -18.96, 1.85], ["Mo", 0.0, -10.57, -3.79], ["Mo", -2.01, -10.48, 2.03], ["Mo", -2.09, -14.71, 6.06], ["Mo", 0.01, -14.7, 4.17], ["Mo", 0.01, -14.74, 7.98], ["Mo", -4.15, -8.38, -2.16], ["Mo", 0.02, -12.61, 2.01], ["Mo", 2.06, -12.63, 0.16], ["Mo", 2.09, -12.63, 3.94], ["Mo", 0.0, -12.63, 5.88], ["Mo", 2.1, -10.41, -2.12], ["Mo", 4.15, -10.55, -3.83], ["Mo", 4.24, -10.47, 0.0], ["Mo", 2.03, -10.6, 2.03], ["Mo", 2.01, -14.72, 5.96], ["Mo", 4.18, -14.7, 4.13], ["Mo", 0.06, -8.37, -2.0], ["Mo", 4.15, -12.6, 2.03], ["Mo", 6.27, -12.56, 0.15], ["Mo", 6.25, -12.61, 3.97], ["Mo", 4.18, -12.64, 5.84], ["Mo", 6.27, -10.49, -1.96], ["Mo", 8.37, -10.51, -3.86], ["Mo", 8.38, -10.52, -0.01], ["Mo", 6.26, -10.47, 1.87], ["Mo", 6.37, -14.71, 5.95], ["Mo", 8.36, -14.71, 4.1], ["Mo", 6.26, -8.4, -4.06], ["Mo", 4.1, -8.39, -2.07], ["Mo", 8.36, -12.61, 2.01], ["Mo", 0.02, -6.24, 4.14], ["Mo", 10.47, -12.59, 3.99], ["Mo", 8.37, -12.61, 5.85], ["Mo", -2.08, -10.49, 6.17], ["Mo", 0.01, -10.56, 3.98], ["Mo", 0.01, -10.51, 7.98], ["Mo", 8.37, -16.79, 5.86], ["Mo", -0.04, -8.43, 1.93], ["Mo", 0.08, -8.39, 5.9], ["Mo", -2.07, -6.31, -1.95], ["Mo", 2.12, -12.56, 8.15], ["Mo", -0.06, -6.29, -0.03], ["Mo", 8.38, -12.66, -2.17], ["Mo", 2.09, -10.5, 6.1], ["Mo", 4.16, -10.6, 4.16], ["Mo", 4.16, -10.52, 8.03], ["Mo", 2.1, -10.53, 9.86], ["Mo", 4.26, -8.4, 1.97], ["Mo", 6.26, -8.4, 0.12], ["Mo", 6.25, -8.39, 3.95], ["Mo", 4.1, -8.4, 5.93], ["Mo", 2.07, -6.35, -2.06], ["Mo", 6.25, -12.55, 8.17], ["Mo", 4.23, -6.31, -0.01], ["Mo", 2.09, -6.21, 1.91], ["Mo", 6.29, -10.5, 6.04], ["Mo", 8.36, -10.48, 4.16], ["Mo", 8.33, -10.51, 8.0], ["Mo", 4.18, -4.17, -2.12], ["Mo", 8.34, -8.4, 2.06], ["Mo", 10.47, -8.36, 0.18], ["Mo", 4.17, -18.88, 0.02], ["Mo", 2.11, -18.95, 1.86], ["Mo", 6.29, -6.3, -1.99], ["Mo", 10.46, -12.62, 8.17], ["Mo", 2.1, -16.8, -4.02], ["Mo", 6.27, -6.33, 1.86], ["Mo", 10.48, -10.5, 5.99], ["Mo", -4.19, -14.74, 4.13], ["Mo", 6.29, -21.02, 3.97], ["Mo", 2.1, -14.68, -6.19], ["Mo", 0.05, -4.18, 2.03], ["Mo", 2.1, -4.23, 0.18], ["Mo", 2.13, -4.18, 3.93], ["Mo", 10.47, -10.48, 1.83], ["Mo", 10.43, -14.7, 6.07], ["Mo", 2.1, -8.4, 7.92], ["Mo", -0.03, -2.09, 0.02], ["Mo", 8.37, -8.38, -2.13], ["Mo", 2.1, -6.32, 6.05], ["Mo", 4.16, -6.24, 4.15], ["Mo", 4.19, -6.29, 7.99], ["Mo", 2.09, -6.29, 9.83], ["Mo", 4.17, -4.19, 2.06], ["Mo", -0.01, -14.69, -3.83], ["Mo", -0.05, -14.71, -0.01], ["Mo", -2.1, -14.67, 1.84], ["Mo", 4.23, -8.41, 10.07], ["Mo", 6.29, -8.41, 8.14], ["Mo", -2.08, -12.57, -4.02], ["Mo", -4.16, -12.64, -2.15], ["Mo", 0.0, -16.82, 2.0], ["Mo", 2.15, -16.83, 0.14], ["Mo", 2.0, -16.82, 4.06], ["Mo", 0.0, -16.82, 5.95], ["Mo", 4.22, -16.79, -6.0], ["Mo", -4.13, -10.48, -3.85], ["Mo", -4.32, -10.48, 0.02], ["Mo", 4.19, -16.79, -2.0]]}, "notes_on_the_results": {"doubts": ["Even with no defects, the shaken crystal's atoms ended 0.11 Å (rms) from the sites that another functional gave, so the host is unstable, or its structure depends on the functional. Its own distortion is in these values and in the perfect crystal's.", "Even the perfect crystal changed its shape by 3% as it relaxed, from the one that another functional gave, and so may no longer have the named structure."]}, "run_times": ["relaxations with the learned potential PET-MAD, and not DFT, 4 runs (186 to 192 atoms): 38 to 99 s each on 4 vCPUs (AMD EPYC).", "PBEsol relaxation, in VASP, 5 runs (186 to 192 atoms): 1,771 to 5,293 s each on 32 vCPUs (AMD EPYC, Intel Xeon).", "r²SCAN single point with optical matrix elements, in VASP, 6 runs (186 to 192 atoms): 1,246 to 2,109 s each on 32 vCPUs (AMD EPYC, Intel Xeon).", "PBEsol single point with optical matrix elements, in VASP, 6 runs (186 to 192 atoms): 1,241 to 1,732 s each on 32 vCPUs (AMD EPYC, Intel Xeon).", "LDA single point with optical matrix elements, in VASP, 6 runs (186 to 192 atoms): 1,102 to 2,270 s each on 32 vCPUs (AMD EPYC, Intel Xeon)."]}